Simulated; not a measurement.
{"formula": "MgMn3TiO8", "space_group": "C2/m", "property": "electric field gradients and quadrupole couplings", "method": {"name": "r²SCAN+U (U = 1.7 eV on Mn and 1.4 eV on Ti)", "program": "dft", "known_error": "In our tests on 74 crystals, none a known magnet or with a U, 83 quadrupole couplings lay typically 10% from the measured ones, but small ones can be far off, and in four salts with nearly degenerate d orbitals Fe's Mössbauer splittings were mostly 1.6 to 3 times too large."}, "notes": ["The gradients are for atoms at rest. Vzz is the tensor's principal value of largest size. A coupling is the size of eQVzz/h, for the isotope's tabulated quadrupole moment Q (Stone, IAEA, INDC(NDS)-0833, 2021). A site's number counts its element's sites in the structure's order.", "The gradients are those of the magnetic state, whose order, uneven filling of the orbitals or slight distortion can give a site a gradient or an asymmetry that the structure's symmetry forbids. Where it makes a site's atoms differ, the largest is given. An NQR line leaves out the hyperfine field of that order, which would split it.", "The remaining notes are on the crystal's structure and ground state.", "In our tests on oxides of divalent Mn or Ni, the gap in r²SCAN with a U was mostly too narrow, by up to 1.8 eV.", "r²SCAN+U can choose the wrong magnetic order, or give one to a crystal that really has none."], "caution": "The crystal's structure or ground state is in some doubt; see the notes after the results.", "structure": {"cell": {"a": 10.163, "b": 5.827, "c": 6.212, "beta": 124.22}, "sites": [["Mg", "2a", 0, 0, 0], ["Mn", "2d", 0, 0.5, 0.5], ["Mn", "4e", 0.25, 0.25, 0], ["Ti", "2b", 0, 0.5, 0], ["O", "4i", 0.2457, 0, 0.1953], ["O", "4i", 0.2637, 0, 0.8089], ["O", "8j", 0.0238, 0.2635, 0.8022]], "relaxed_in": "r²SCAN+U (U = 1.7 eV on Mn and 1.4 eV on Ti)", "starting_structure": "a calculated one from the Materials Project"}, "values": {"sites": {"Mg": {"Vzz_1e21_V_per_m2": 0.74, "asymmetry": 0.44, "isotope": "25Mg", "quadrupole_coupling_size_MHz": 3.58, "highest_NQR_line_MHz": 1.04}, "Mn1": {"Vzz_1e21_V_per_m2": -4.81, "asymmetry": 0.12, "Vzz_axis": "at 37° to its shortest bond (to O)", "isotope": "55Mn", "quadrupole_coupling_size_MHz": 38.4, "highest_NQR_line_MHz": 11.5}, "Mn2": {"Vzz_1e21_V_per_m2": 2.48, "asymmetry": 0.63, "Vzz_axis": "at 89° to its shortest bond (to O)", "isotope": "55Mn", "quadrupole_coupling_size_MHz": 19.8, "highest_NQR_line_MHz": 5.57}, "Ti": {"Vzz_1e21_V_per_m2": 5.62, "asymmetry": 0.47, "isotope": "49Ti", "quadrupole_coupling_size_MHz": 33.6, "highest_NQR_line_MHz": 7.03}, "O1": {"Vzz_1e21_V_per_m2": -5.08, "asymmetry": 0.77, "isotope": "17O", "quadrupole_coupling_size_MHz": 3.14, "highest_NQR_line_MHz": 0.863}, "O2": {"Vzz_1e21_V_per_m2": -6.35, "asymmetry": 0.53, "isotope": "17O", "quadrupole_coupling_size_MHz": 3.93, "highest_NQR_line_MHz": 1.12}, "O3": {"Vzz_1e21_V_per_m2": 5.38, "asymmetry": 0.53, "isotope": "17O", "quadrupole_coupling_size_MHz": 3.33, "highest_NQR_line_MHz": 0.952}}}, "ground_state": {"method": "r²SCAN+U", "program": "dft", "energy_above_hull_meV_per_atom": 102, "magnetic_order": "antiferromagnetic"}, "notes_on_the_results": {"notes": ["By Löwdin's projections, Mn1's d orbitals hold 5.21 electrons, and dxy + dx²−y² − (dxz + dyz)/2 − dz² is −0.05, with z along the axis of Vzz; Mn2's d orbitals hold 5.00 electrons, and dxy + dx²−y² − (dxz + dyz)/2 − dz² is 0.00, with z along the axis of Vzz. These counts move charge from anions to cations, so they compare only between sites with like neighbours, and to about 0.03 electron. A positive imbalance makes Vzz more positive, but uneven p orbitals, which aren't counted, often outweigh it.", "The remaining notes are on the crystal's structure and ground state.", "Another structure of this formula, one from the Materials Project in space group Cm, lies 10 meV per atom below the crystal.", "In rougher runs, whose k-points may differ, another magnetic order lies only 1.3 meV per Mn above the one that is given, and has a gap in r²SCAN+U that is about 0.3 eV narrower."]}, "run_times": {"this_property": ["r²SCAN+U single point with electric field gradients (26 atoms, 144 k-points, spin-polarised): 65 s on 16 vCPUs (Intel Xeon).", "r²SCAN+U single point (26 atoms, 144 k-points, spin-polarised): 31 s on 16 vCPUs (AMD EPYC).", "Together these used 26 vCPU-minutes."]}}